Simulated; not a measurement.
{"formula": "BaSr3Ti4O12", "space_group": "I4mm", "property": "Seebeck coefficient against doping and temperature", "of": {"carriers": "holes"}, "method": {"name": "Boltzmann equation at a constant relaxation time, on r²SCAN's bands with spin–orbit coupling", "program": "The DFT code and BoltzTraP2 26.3.1"}, "notes": ["BoltzTraP2 interpolated the bands from 141 k-points that symmetry leaves distinct, and misses further points near the edges by about 1 meV.", "Each mass is that of one parabolic band with as many holes and the same conductivity or Seebeck coefficient.", "The values without an axis are for grains of all orientations side by side.", "While one sign of carrier conducts, the coefficient depends on how the relaxation time changes with energy, and not on its length. The second set of values has scattering in proportion to the density of states, which in doped crystals missed measurements by more, nearly always falling short, and sometimes had the wrong sign.", "Doping only moves the Fermi level in the static crystal's bands, which is crude at 10²¹ per cm³. Phonon drag and polarons are left out, and whether the crystal can be so doped or so heated isn't calculated.", "The remaining notes are on the crystal's structure and ground state.", "The gap in r²SCAN is typically 20 to 30% too narrow, by our tests."], "caution": "Some of these results are doubtful; see the notes after them.", "structure": {"cell": {"a": 7.844, "c": 7.927}, "sites": [["Ba", "2a", 0, 0, 0.0004], ["Sr", "2a", 0, 0, 0.4955], ["Sr", "4b", 0, 0.5, 0.4962], ["Ti", "8c", 0.2497, 0.2497, 0.744], ["O", "8c", 0.2472, 0.2472, 0.5089], ["O", "8d", 0.2512, 0, 0.2589], ["O", "8d", 0.2527, 0, 0.7565]], "relaxed_in": "r²SCAN", "starting_structure": "an ordered model of a disordered alloy, made by putting other elements into a structure from the Materials Project or the Crystallography Open Database and relaxing it with the learned potential PET-OMat"}, "values": {"net_doping_per_cm3": [1e+18, 1e+19, 1e+20, 1e+21], "seebeck_coefficient_microvolt_per_K": {"300 K": [629, 432, 244, 110], "600 K": [755, 557, 362, 186], "900 K": [815, 617, 420, 230]}, "seebeck_coefficient_with_scattering_by_density_of_states_microvolt_per_K": {"300 K": [546, 350, 166, 46], "600 K": [665, 467, 274, 118], "900 K": [740, 542, 346, 171]}, "seebeck_coefficient_by_axis_microvolt_per_K": {"a": {"300 K": [625, 428, 239, 96], "600 K": [739, 541, 346, 170], "900 K": [799, 600, 403, 215]}, "c": {"300 K": [753, 558, 391, 241], "600 K": [883, 685, 485, 270], "900 K": [893, 694, 495, 288]}}, "conductivity_over_relaxation_time_1e18_per_ohm_m_s": {"300 K": [0.018, 0.18, 1.8, 15], "600 K": [0.016, 0.16, 1.5, 15], "900 K": [0.014, 0.14, 1.4, 14]}, "conductivity_over_relaxation_time_by_axis_1e18_per_ohm_m_s": {"a": {"300 K": [0.027, 0.26, 2.6, 21], "600 K": [0.021, 0.21, 2.1, 18], "900 K": [0.018, 0.18, 1.8, 16]}, "c": {"300 K": [0.0017, 0.017, 0.18, 4.2], "600 K": [0.0051, 0.051, 0.53, 7.1], "900 K": [0.0075, 0.075, 0.76, 8.6]}}, "fermi_level_below_the_valence_band_top_eV": {"300 K": [-0.12, -0.06, 0.0, 0.11], "600 K": [-0.31, -0.19, -0.07, 0.07], "900 K": [-0.53, -0.35, -0.17, 0.03]}, "conductivity_mass_in_electron_masses": {"300 K": [1.5, 1.5, 1.6, 1.9], "600 K": [1.8, 1.8, 1.8, 1.9], "900 K": [2.0, 2.0, 2.0, 2.0]}, "seebeck_mass_in_electron_masses": {"300 K": [2.9, 2.9, 3.0, 4.0], "600 K": [3.8, 3.8, 3.9, 4.3], "900 K": [4.0, 4.0, 4.0, 4.1]}, "highest_power_factor_over_relaxation_time_1e10_W_per_m_K2_s": {"300 K": 18, "600 K": 50, "900 K": 73}, "doping_at_that_power_factor_per_cm3": {"300 K": 1e+21, "600 K": 1e+21, "900 K": 1e+21}, "seebeck_coefficient_at_that_power_factor_microvolt_per_K": {"300 K": 110, "600 K": 186, "900 K": 230}, "gap_of_these_bands_eV": 2.26}, "ground_state": {"method": "r²SCAN", "program": "dft", "energy_above_hull_meV_per_atom": 5, "magnetic_order": "none"}, "notes_on_the_results": {"notes": ["The bands have a gap of 2.26 eV, against a gap of 2.26 eV without spin–orbit coupling.", "Within 0.3 eV of their top, the valence bands have maxima at the zone-boundary point k = (0, 0, 1) (one valley), at the zone-boundary point k = (0, 0, 1) (one valley, shared by 2 bands, 0.10 eV lower), at Γ (one valley, 0.17 eV lower) and at Γ (one valley, 0.19 eV lower). Here k is in the reciprocal axes of the conventional cell. Valleys with a barrier of under 15 meV between them count as one.", "The highest power factor is sought among the dopings of 10¹⁷ to 10²¹ per cm³ that give the coefficient the carriers' own sign, and leave the Fermi level within 0.5 eV of the gap. At 300, 600 and 900 K it is still rising at one of those limits."], "on_the_method": {"known_error": "In our only tests with gaps over 1 eV in r²SCAN, on three oxides and TiCoSb, whose gaps reach 2.2 eV, it fell short of all 14 measured coefficients, typically by a third."}}, "run_times": {"this_property": ["r²SCAN+SOC single point with band energies, 3 runs (20 atoms, 32 k-points): from 32 s (bands at 27 k-points) to 62 s (bands at 88 k-points) on 16 vCPUs (AMD EPYC), summing to 2.2 min.", "BoltzTraP2, band interpolation and Boltzmann transport (20 atoms, 34 bands, 141 irreducible k-points): 13 s on 4 vCPUs (AMD EPYC).", "BoltzTraP2, band interpolation and search for valleys (20 atoms, 34 bands, 141 irreducible k-points): 4 s on 4 vCPUs (AMD EPYC).", "Together these used 36 vCPU-minutes."]}}